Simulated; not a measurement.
{"material": "amorphous SiO₂/largely crystalline HfO₂ with an oxide layer of 75% Al and 25% Ce", "family": "dipole layers between amorphous silica and largely crystalline hafnia", "design": {"dopant": "Al", "codopant": "Ce", "share": 25}, "added_cations_1e14_per_cm2": {"Al": 5.44, "Ce": 1.81}, "method": "Learned potentials made this structure. NEP89 quenched the two films, and PET-MAD relaxed them, and then, with every mass set to 25 u, melted the middle of the stack at 5000 K, held it at 3200 K for 4.5 ps, cooled it to 1400 K in 9 ps and then to 100 K, and relaxed it. r²SCAN at 500 eV (PAW, Γ point, dipole correction) then relaxed it for up to 12 steps, towards 0.12 eV/Å. Atoms tagged 0 stayed where the potentials put them, and those tagged 2 moved as one body. The undoped stacks' and crystalline oxides' values were calculated beforehand in the DFT code, with the same PAW files. A threshold shift is the vacuum step of a blank, which is the same stack with a layer of HfO₂, less this stack's.", "check_against_measurements": "This method missed its check: for six elements, differences between mean shifts were 0.32 V off, where 0.25 was allowed and predicting no change gives 0.44. That supports a large change's direction, and not its size. The other quantities are unchecked. Measured with Al alone, in other stacks: +40 mV for each 10¹⁴/cm² (Suarez-Segovia et al., IEEE Electron Device Letters), and +0.12 V for 0.56 nm of its oxide (Zheng et al., IEEE Transactions on Electron Devices, 2022). No measured shift was compared for Ce.", "limits": "There is no silicon channel, gate metal or fixed charge, and the layer was put at the interface by hand. The potentials have no explicit long-range electrostatics. PET-MAD's energies favour large dipoles more than r²SCAN's do, so it probably exaggerates differences between layers. The slab's free faces can set its gap. The melt's height is fixed by an assumed volume for each oxide, which the added thickness mostly repeats.", "note": "This is one small glass. Its step scatters from glass to glass by 0.6 to 1.2 V, depending on the layer, so only the mean of many is a prediction. A state's shares are as the DFT code divides it among the atoms, and another division would give other shares.", "zero_of_the_shifts": "The blank only adds HfO₂ to HfO₂, which should shift nothing, yet its vacuum step lies 0.26 ± 0.05 V from that of the stack with no layer, for an unknown cause. So the zero of these shifts is unsure by about that much, and those from the blank were mostly more negative than the measured ones. This layer's mean shift is negative from the blank and positive from the stack with no layer, so the calculation doesn't show which way it moves a threshold.", "threshold_shift_of_all_cells_V": {"mean": -0.021, "standard_error": 0.073, "cells": 122, "mean_from_the_stack_with_no_layer": 0.248}, "r2SCAN": {"vacuum_step_hafnia_less_silica_eV": -1.928, "slab_gap_eV": 0.527, "highest_filled_state_shares": {"O": 0.95, "Si": 0.04, "Hf": 0.0, "Ce": 0.0, "Al": 0.01}, "lowest_empty_state_shares": {"O": 0.03, "Si": 0.0, "Hf": 0.0, "Ce": 0.97, "Al": 0.0}, "threshold_shift_V": 0.511, "largest_force_left_eV_per_angstrom": 0.101, "dopants": {"Al": {"effective_coordination_number": 4.29, "oxygen_bond_angstrom": 1.801, "share_of_its_oxygens_on_Si": 0.77, "share_of_its_oxygens_on_Hf": 0.18}, "Ce": {"effective_coordination_number": 4.72, "oxygen_bond_angstrom": 2.23, "share_of_its_oxygens_on_Si": 0.27, "share_of_its_oxygens_on_Hf": 0.73}}, "Si_O_Si_bridges": 35, "oxygens_on_one_Si": 26, "O_O_bonds": 0}, "structure_from_the_learned_potentials": {"cell_angstrom": [10.5, 10.5, 29.0], "elements": "O O O O O O Si O O O O O Si Si O O Si O O Si O O Si Si O O O Si O Si Si O O O O O Si O O O Si O O Si Si Si O Si Si Si Si Si O O Si Si O O O O O Si O O Si O O O O O O O Hf O Hf Hf O Hf Hf Hf O Hf O O O O O O O Hf Hf O Hf Hf O O O O Hf O O O Hf O O O O Hf O O O O O Hf O O O Hf Hf Hf O Hf O O O Hf Hf O O O O O O O O O O Hf Hf O O O Hf O O Ce Al O Al O Ce Al Al Al O O O O O O O O Al O O", "tags": "110111010000111101000011111101010110011010100010111110011111100110000001211121212222122121212111212211212112111221112111122221221122122221211122111111111111111111111", "positions_angstrom": [[8.923, 6.662, 10.963], [2.789, 0.837, 13.392], [5.738, 10.232, 6.399], [5.242, 7.302, 15.271], [0.859, 2.739, 14.278], [4.692, 2.484, 9.811], [6.43, 6.566, 7.627], [0.539, 5.985, 11.922], [1.25, 0.537, 7.512], [0.655, 1.933, 5.392], [3.642, 8.702, 6.837], [6.142, 5.999, 9.149], [3.304, 3.24, 10.175], [4.577, 6.054, 9.931], [10.071, 1.271, 9.147], [6.635, 10.027, 12.592], [0.728, 7.141, 8.028], [2.207, 2.294, 9.421], [9.621, 7.134, 5.482], [8.644, 1.46, 8.366], [10.139, 5.967, 7.786], [3.02, 0.403, 5.719], [6.07, 8.29, 16.336], [6.009, 8.55, 12.228], [8.75, 10.489, 11.059], [3.015, 6.097, 13.696], [0.046, 8.718, 11.76], [1.338, 7.644, 16.024], [0.461, 9.756, 5.286], [7.206, 0.457, 11.392], [0.999, 1.764, 8.549], [2.773, 2.858, 11.705], [2.16, 6.698, 7.376], [0.786, 7.35, 9.64], [3.497, 4.794, 9.737], [4.944, 6.432, 6.913], [1.363, 0.512, 5.896], [7.864, 2.568, 9.306], [6.958, 7.296, 12.88], [7.773, 0.113, 8.14], [4.63, 0.844, 9.75], [8.379, 9.39, 5.97], [5.139, 5.984, 11.397], [7.14, 9.61, 7.027], [4.124, 10.233, 6.777], [3.674, 7.267, 7.548], [1.217, 7.968, 17.677], [10.28, 2.947, 6.377], [10.465, 7.272, 11.042], [10.15, 10.301, 11.899], [2.486, 1.163, 11.861], [8.07, 3.15, 10.837], [8.628, 2.806, 15.098], [0.056, 8.493, 7.433], [9.87, 8.713, 5.98], [4.044, 3.328, 16.681], [3.545, 0.399, 10.884], [4.558, 8.468, 12.913], [1.5, 5.994, 16.106], [0.968, 0.675, 11.459], [9.518, 4.9, 13.672], [9.252, 5.818, 6.429], [8.962, 2.128, 6.915], [6.386, 8.146, 10.722], [8.48, 4.412, 14.874], [9.746, 4.379, 5.786], [3.961, 7.389, 9.143], [6.796, 8.162, 7.69], [7.65, 5.815, 6.835], [4.055, 0.388, 8.27], [0.745, 3.134, 7.692], [6.106, 0.341, 10.171], [5.189, 6.663, 22.183], [6.246, 7.394, 17.71], [5.369, 0.356, 18.379], [6.815, 8.156, 19.627], [5.188, 2.779, 23.657], [8.636, 0.834, 18.227], [3.438, 4.075, 23.287], [9.947, 1.34, 15.014], [1.689, 2.78, 23.659], [6.94, 9.326, 23.284], [10.439, 0.296, 21.898], [6.939, 2.825, 21.702], [10.299, 2.073, 17.974], [5.191, 8.031, 23.654], [5.188, 10.472, 23.709], [10.468, 8.115, 15.328], [3.437, 2.824, 21.702], [1.849, 5.766, 18.232], [3.439, 9.326, 23.284], [9.127, 7.753, 17.771], [6.936, 4.075, 23.286], [0.007, 3.263, 19.616], [4.013, 2.006, 17.702], [1.627, 6.873, 19.995], [3.439, 0.297, 21.895], [5.323, 4.264, 16.624], [8.687, 6.662, 22.184], [10.442, 8.076, 21.698], [6.886, 1.924, 18.083], [8.651, 1.747, 20.074], [10.439, 9.323, 23.286], [1.747, 1.697, 19.932], [3.44, 5.548, 21.897], [6.988, 4.978, 18.459], [0.041, 4.958, 18.295], [1.688, 6.661, 22.182], [7.541, 4.67, 11.278], [7.282, 9.894, 18.726], [5.049, 4.179, 19.699], [8.689, 8.03, 23.655], [8.688, 10.472, 23.714], [6.979, 3.243, 19.645], [7.336, 2.036, 11.79], [1.838, 4.24, 19.81], [10.44, 2.823, 21.704], [8.755, 5.751, 18.113], [0.013, 8.208, 19.498], [3.429, 2.97, 19.619], [5.643, 9.782, 16.586], [5.19, 1.412, 22.184], [3.44, 8.075, 21.7], [1.688, 5.221, 23.71], [5.188, 5.221, 23.711], [5.107, 5.569, 18.201], [1.689, 1.412, 22.186], [8.69, 2.781, 23.659], [5.116, 1.623, 20.063], [8.765, 4.25, 19.808], [8.685, 5.221, 23.713], [6.937, 5.548, 21.897], [3.574, 6.917, 18.128], [6.942, 8.076, 21.699], [1.688, 8.03, 23.653], [6.941, 0.3, 21.896], [1.69, 10.471, 23.712], [3.406, 8.376, 19.569], [10.438, 4.075, 23.288], [1.701, 9.391, 19.901], [5.265, 6.849, 20.058], [5.171, 9.384, 19.84], [8.691, 1.413, 22.187], [10.436, 5.548, 21.899], [1.309, 0.819, 15.931], [1.493, 4.861, 13.815], [3.75, 7.645, 14.191], [9.629, 3.458, 11.186], [9.09, 8.632, 16.211], [8.841, 5.215, 16.24], [1.526, 0.31, 18.129], [6.772, 6.67, 14.453], [9.369, 5.07, 11.866], [2.27, 1.723, 14.748], [9.825, 0.239, 13.435], [7.042, 4.998, 14.449], [9.054, 10.44, 16.338], [10.019, 10.032, 18.947], [2.612, 8.319, 15.323], [3.306, 3.002, 15.318], [7.522, 8.032, 15.535], [8.672, 7.104, 20.042], [6.929, 6.433, 11.08], [3.473, 9.956, 18.176], [3.195, 4.291, 17.773]]}, "structure_after_r2SCAN": {"cell_angstrom": [10.5, 10.5, 29.0], "elements": "O O O O O O Si O O O O O Si Si O O Si O O Si O O Si Si O O O Si O Si Si O O O O O Si O O O Si O O Si Si Si O Si Si Si Si Si O O Si Si O O O O O Si O O Si O O O O O O O Hf O Hf Hf O Hf Hf Hf O Hf O O O O O O O Hf Hf O Hf Hf O O O O Hf O O O Hf O O O O Hf O O O O O Hf O O O Hf Hf Hf O Hf O O O Hf Hf O O O O O O O O O O Hf Hf O O O Hf O O Ce Al O Al O Ce Al Al Al O O O O O O O O Al O O", "tags": "110111010000111101000011111101010110011010100010111110011111100110000001211121212222122121212111212211212112111221112111122221221122122221211122111111111111111111111", "positions_angstrom": [[8.945, 6.613, 10.952], [2.803, 0.723, 13.354], [5.738, 10.232, 6.399], [5.275, 7.143, 15.226], [0.885, 2.637, 14.271], [4.695, 2.461, 9.824], [6.43, 6.566, 7.627], [0.553, 5.933, 11.92], [1.25, 0.537, 7.512], [0.655, 1.933, 5.392], [3.642, 8.702, 6.837], [6.142, 5.999, 9.149], [3.308, 3.214, 10.189], [4.578, 6.046, 9.929], [10.07, 1.278, 9.149], [6.669, 9.992, 12.596], [0.728, 7.141, 8.028], [2.202, 2.293, 9.43], [9.621, 7.134, 5.482], [8.644, 1.46, 8.366], [10.139, 5.967, 7.786], [3.02, 0.403, 5.719], [6.109, 8.125, 16.288], [6.063, 8.51, 12.23], [8.765, 10.443, 11.048], [3.034, 5.99, 13.647], [0.05, 8.659, 11.776], [1.381, 7.496, 15.96], [0.461, 9.756, 5.286], [7.225, 0.42, 11.386], [0.999, 1.764, 8.549], [2.78, 2.795, 11.718], [2.16, 6.698, 7.376], [0.798, 7.328, 9.641], [3.503, 4.776, 9.766], [4.944, 6.432, 6.913], [1.363, 0.512, 5.896], [7.854, 2.56, 9.3], [7.006, 7.239, 12.862], [7.773, 0.113, 8.14], [4.646, 0.822, 9.742], [8.379, 9.39, 5.97], [5.159, 5.97, 11.387], [7.14, 9.61, 7.027], [4.124, 10.233, 6.777], [3.674, 7.267, 7.548], [1.266, 7.81, 17.608], [10.28, 2.947, 6.377], [10.481, 7.226, 11.038], [10.163, 10.244, 11.879], [2.494, 1.094, 11.837], [8.08, 3.116, 10.83], [8.657, 2.691, 15.077], [0.056, 8.493, 7.433], [9.87, 8.713, 5.98], [4.099, 3.159, 16.618], [3.555, 0.353, 10.855], [4.61, 8.41, 12.916], [1.539, 5.841, 16.024], [0.977, 0.617, 11.432], [9.555, 4.798, 13.655], [9.252, 5.818, 6.429], [8.962, 2.128, 6.915], [6.438, 8.125, 10.722], [8.501, 4.288, 14.838], [9.746, 4.379, 5.786], [3.961, 7.389, 9.143], [6.796, 8.162, 7.69], [7.65, 5.815, 6.835], [4.055, 0.388, 8.27], [0.745, 3.134, 7.692], [6.117, 0.319, 10.176], [5.222, 6.488, 22.119], [6.275, 7.228, 17.659], [5.401, 0.177, 18.327], [6.848, 7.98, 19.57], [5.221, 2.604, 23.592], [8.661, 0.652, 18.175], [3.472, 3.9, 23.222], [9.977, 1.229, 15.012], [1.722, 2.604, 23.594], [6.973, 9.151, 23.22], [10.472, 0.121, 21.834], [6.972, 2.65, 21.638], [10.324, 1.885, 17.89], [5.224, 7.856, 23.59], [5.222, 10.296, 23.644], [10.51, 7.946, 15.259], [3.47, 2.649, 21.637], [1.876, 5.579, 18.158], [3.472, 9.15, 23.22], [9.182, 7.57, 17.717], [6.97, 3.9, 23.222], [0.052, 3.074, 19.543], [4.066, 1.832, 17.63], [1.643, 6.697, 19.919], [3.472, 0.122, 21.83], [5.371, 4.105, 16.567], [8.72, 6.486, 22.12], [10.475, 7.9, 21.633], [6.925, 1.756, 18.024], [8.691, 1.565, 20.009], [10.472, 9.148, 23.221], [1.783, 1.524, 19.845], [3.473, 5.373, 21.833], [7.032, 4.8, 18.412], [0.087, 4.722, 18.187], [1.721, 6.486, 22.118], [7.555, 4.636, 11.274], [7.317, 9.72, 18.682], [5.076, 4.005, 19.632], [8.722, 7.855, 23.591], [8.721, 10.297, 23.649], [7.011, 3.066, 19.582], [7.367, 1.994, 11.788], [1.877, 4.073, 19.753], [10.473, 2.648, 21.64], [8.806, 5.564, 18.089], [0.042, 8.034, 19.446], [3.464, 2.799, 19.552], [5.688, 9.616, 16.544], [5.223, 1.237, 22.119], [3.473, 7.899, 21.635], [1.722, 5.046, 23.645], [5.221, 5.046, 23.646], [5.157, 5.398, 18.14], [1.722, 1.236, 22.122], [8.723, 2.605, 23.595], [5.154, 1.452, 20.003], [8.815, 4.067, 19.756], [8.718, 5.046, 23.648], [6.97, 5.372, 21.832], [3.603, 6.722, 18.081], [6.975, 7.901, 21.634], [1.721, 7.854, 23.589], [6.974, 0.124, 21.832], [1.723, 10.295, 23.647], [3.442, 8.196, 19.508], [10.471, 3.9, 23.224], [1.734, 9.214, 19.849], [5.304, 6.674, 20.0], [5.208, 9.205, 19.784], [8.724, 1.237, 22.123], [10.47, 5.372, 21.834], [1.358, 0.692, 15.885], [1.494, 4.762, 13.767], [3.8, 7.526, 14.142], [9.641, 3.418, 11.172], [9.137, 8.455, 16.158], [8.844, 5.1, 16.197], [1.551, 0.114, 18.06], [6.806, 6.536, 14.398], [9.375, 5.022, 11.848], [2.298, 1.613, 14.704], [9.856, 0.17, 13.421], [7.071, 4.864, 14.378], [9.116, 10.262, 16.296], [10.06, 9.855, 18.886], [2.655, 8.178, 15.274], [3.351, 2.875, 15.253], [7.562, 7.869, 15.501], [8.704, 6.92, 19.982], [6.944, 6.397, 11.055], [3.509, 9.77, 18.128], [3.215, 4.098, 17.696]]}, "run_times": ["melt and quench of 2 cells with the learned potential PET-MAD, 64 runs (165 atoms): 2,062 to 5,563 s each on 4 vCPUs (AMD EPYC, Intel Xeon).", "r²SCAN relaxation, 128 runs (165 atoms): 349 to 7,947 s each on 16 vCPUs (AMD EPYC, Intel Xeon).", "HSE06 single point, 4 runs (165 atoms): 695 to 924 s each on 16 vCPUs (AMD EPYC)."]}